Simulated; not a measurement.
{"formula": "InCrBr3", "space_group": "P2_1/c", "property": "altermagnetism and spin splitting", "method": {"name": "r²SCAN+U+rVV10 (U = 1 eV on Cr)", "program": "dft", "known_error": "Its classing of a given order agreed with a second analysis for all 137 antiferromagnets in our tests, so it is as sure as the calculated order and structure."}, "notes": ["The remaining notes are on the crystal's structure and ground state.", "In our tests on five chlorides and bromides, the gap in r²SCAN with a U was up to 1.5 eV too narrow.", "r²SCAN+U+rVV10 can choose the wrong magnetic order, or give one to a crystal that really has none."], "values": {"is_altermagnet": false, "largest_spin_moment_within_a_sphere_μB": 3.55, "best_other_order_less_best_altermagnet_meV_per_magnetic_atom": -2.0}, "structure": {"cell": {"a": 4.093, "b": 14.854, "c": 9.329, "beta": 94.19}, "sites": [["In", "4e", 0.2374, 0.169, 0.4625], ["Cr", "4e", 0.2395, 0.5512, 0.6588], ["Br", "4e", 0.208, 0.1027, 0.0321], ["Br", "4e", 0.2578, 0.7051, 0.7744], ["Br", "4e", 0.2925, 0.5064, 0.1702]], "relaxed_in": "r²SCAN+U+rVV10 (U = 1 eV on Cr)", "starting_structure": "a calculated one from the Materials Project"}, "ground_state": {"method": "r²SCAN+U+rVV10", "program": "dft", "energy_above_hull_meV_per_atom": 3, "magnetic_order": "antiferromagnetic"}, "notes_on_the_results": {"notes": ["In the calculated order, spins are parallel out to 3.75 Å, and opposed in all of the Cr–Cr pairs at 4.07 Å and in all at 4.09 Å. The real crystal's pattern can be another.", "It isn't an altermagnet, since a translation takes one spin's atoms to the other's, which makes the two spins' bands the same at every k-point. Of the orders that were searched, the best altermagnet lies 2 meV per Cr higher. That compares the best order of each sort on the structure and k-points of the search's rougher runs, and so leaves out what each gains by relaxing."]}}